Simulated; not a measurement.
{"material": "amorphous SiO₂/largely crystalline HfO₂ with an oxide layer of 75% Pb and 25% Th", "family": "dipole layers between amorphous silica and largely crystalline hafnia", "design": {"dopant": "Pb", "codopant": "Th", "share": 25}, "added_cations_1e14_per_cm2": {"Pb": 5.44, "Th": 1.81}, "method": "Learned potentials made this structure. NEP89 quenched the two films, and PET-MAD relaxed them, and then, with every mass set to 25 u, melted the middle of the stack at 5000 K, held it at 3200 K for 4.5 ps, cooled it to 1400 K in 9 ps and then to 100 K, and relaxed it. r²SCAN at 500 eV (PAW, Γ point, dipole correction) then relaxed it for up to 12 steps, towards 0.12 eV/Å. Atoms tagged 0 stayed where the potentials put them, and those tagged 2 moved as one body. The undoped stacks' and crystalline oxides' values were calculated beforehand in the DFT code, with the same PAW files. A threshold shift is the vacuum step of a blank, which is the same stack with a layer of HfO₂, less this stack's.", "check_against_measurements": "This method missed its check: for six elements, differences between mean shifts were 0.32 V off, where 0.25 was allowed and predicting no change gives 0.44. That supports a large change's direction, and not its size. The other quantities are unchecked. No measured shift was compared for Pb. No measured shift was compared for Th.", "limits": "There is no silicon channel, gate metal or fixed charge, and the layer was put at the interface by hand. The potentials have no explicit long-range electrostatics. PET-MAD's energies favour large dipoles more than r²SCAN's do, so it probably exaggerates differences between layers. The slab's free faces can set its gap. The melt's height is fixed by an assumed volume for each oxide, which the added thickness mostly repeats.", "note": "This is one small glass. Its step scatters from glass to glass by 0.6 to 1.2 V, depending on the layer, so only the mean of many is a prediction. A state's shares are as the DFT code divides it among the atoms, and another division would give other shares.", "zero_of_the_shifts": "The blank only adds HfO₂ to HfO₂, which should shift nothing, yet its vacuum step lies 0.26 ± 0.05 V from that of the stack with no layer, for an unknown cause. So the zero of these shifts is unsure by about that much, and those from the blank were mostly more negative than the measured ones.", "threshold_shift_of_all_cells_V": {"mean": -0.705, "standard_error": 0.078, "cells": 128, "mean_from_the_stack_with_no_layer": -0.44}, "r2SCAN": {"vacuum_step_hafnia_less_silica_eV": -0.904, "slab_gap_eV": 4.114, "highest_filled_state_shares": {"O": 0.81, "Si": 0.01, "Hf": 0.02, "Th": 0.0, "Pb": 0.15}, "lowest_empty_state_shares": {"O": 0.44, "Si": 0.02, "Hf": 0.04, "Th": 0.01, "Pb": 0.48}, "threshold_shift_V": -0.873, "largest_force_left_eV_per_angstrom": 0.963, "dopants": {"Pb": {"effective_coordination_number": 3.06, "oxygen_bond_angstrom": 2.321, "share_of_its_oxygens_on_Si": 0.79, "share_of_its_oxygens_on_Hf": 0.29}, "Th": {"effective_coordination_number": 7.0, "oxygen_bond_angstrom": 2.385, "share_of_its_oxygens_on_Si": 0.31, "share_of_its_oxygens_on_Hf": 0.77}}, "Si_O_Si_bridges": 40, "oxygens_on_one_Si": 16, "O_O_bonds": 0}, "structure_from_the_learned_potentials": {"cell_angstrom": [10.5, 10.5, 30.0], "elements": "O O Si O Si Si Si O O O O Si O O O O O O O Si O Si O Si O Si Si O O Si O Si O O O O O Si O O Si O Si Si O O Si O O O O Si Si O O O Si O Si O O O O O O O O Si O Si Si O O O O O Hf O O Hf Hf Hf O O Hf O O O O O Hf O O Hf Hf Hf Hf O O O O O Hf O Hf O O O Hf O O O O O O O Hf Hf Hf Hf Hf O Hf Hf O O O O O O Hf O O Hf O O O Hf O O Hf O O O Th Pb Th Pb O O O O Pb O O Pb O Pb Pb O O O", "tags": "101011100100100101101010100100100100001110111010000001001110011101100010112121111111211222211212121111211221211222221111112121111111211112211111111111111111111111", "positions_angstrom": [[3.586, 1.353, 9.992], [4.858, 1.587, 7.595], [5.094, 7.017, 9.466], [4.294, 5.002, 6.673], [0.06, 2.284, 11.625], [2.673, 0.871, 11.282], [3.444, 7.077, 14.383], [9.667, 4.363, 6.078], [8.791, 8.791, 8.221], [1.154, 1.332, 10.911], [9.619, 6.216, 7.741], [8.195, 3.984, 6.698], [2.808, 3.586, 14.576], [8.882, 0.385, 5.126], [7.023, 5.058, 6.342], [10.048, 3.38, 10.514], [2.601, 3.229, 5.862], [5.741, 8.863, 12.629], [7.573, 2.589, 10.449], [2.325, 1.642, 5.962], [4.42, 6.22, 10.68], [7.65, 1.052, 5.972], [2.804, 6.357, 15.688], [9.894, 7.629, 8.477], [0.747, 2.871, 12.979], [5.708, 5.776, 6.93], [1.197, 8.036, 6.201], [9.913, 6.368, 12.464], [0.794, 8.129, 7.799], [0.125, 5.529, 6.647], [5.871, 8.348, 9.976], [8.999, 10.402, 8.227], [2.305, 1.253, 7.565], [4.441, 6.058, 17.741], [0.942, 1.291, 5.22], [7.701, 0.554, 7.524], [5.988, 5.991, 8.518], [3.509, 1.893, 8.472], [7.087, 10.465, 11.14], [7.955, 7.892, 11.41], [2.096, 2.364, 13.843], [0.524, 9.231, 5.349], [6.654, 8.859, 11.334], [8.565, 0.701, 16.794], [7.529, 4.182, 18.37], [8.339, 3.732, 8.295], [5.908, 5.392, 13.79], [3.242, 3.494, 8.482], [4.696, 9.592, 7.038], [5.389, 7.23, 6.268], [7.774, 2.646, 5.919], [4.857, 0.524, 6.337], [4.173, 8.086, 6.946], [8.288, 5.312, 10.507], [3.883, 7.493, 8.44], [3.593, 0.827, 5.353], [8.579, 3.819, 9.916], [8.354, 2.098, 15.992], [9.008, 6.667, 11.204], [1.544, 5.079, 7.307], [6.196, 0.616, 5.439], [9.238, 1.406, 12.057], [3.086, 1.758, 12.624], [10.043, 7.296, 10.046], [0.556, 6.672, 5.581], [9.155, 0.536, 9.679], [1.713, 1.244, 14.953], [10.387, 0.167, 5.706], [2.803, 8.039, 6.085], [2.924, 4.26, 7.077], [8.181, 1.095, 10.85], [10.269, 0.291, 7.317], [0.746, 8.127, 20.761], [8.462, 1.005, 22.025], [6.062, 4.523, 23.05], [7.602, 2.781, 20.459], [1.788, 6.269, 24.027], [5.018, 6.336, 21.587], [0.68, 1.292, 18.714], [1.624, 6.48, 20.01], [6.717, 9.951, 18.603], [0.098, 8.421, 17.186], [1.601, 9.508, 18.382], [9.846, 9.968, 20.077], [9.473, 1.021, 23.805], [8.449, 4.617, 22.016], [2.644, 2.812, 22.141], [6.061, 1.022, 23.057], [8.259, 2.77, 24.151], [3.117, 8.021, 23.988], [6.95, 6.275, 22.432], [0.658, 1.311, 21.171], [10.198, 3.366, 19.868], [1.788, 9.766, 24.03], [4.024, 8.051, 22.193], [6.951, 2.772, 22.432], [1.772, 2.622, 19.875], [8.257, 6.265, 24.147], [8.458, 7.918, 22.108], [5.82, 4.64, 15.287], [10.025, 6.139, 19.898], [2.51, 2.754, 17.811], [9.474, 4.521, 23.792], [7.076, 6.471, 13.81], [5.921, 2.86, 19.241], [3.113, 1.019, 23.978], [0.036, 2.763, 23.089], [4.411, 6.056, 13.592], [6.951, 9.773, 22.435], [2.382, 4.584, 20.251], [2.566, 6.321, 22.135], [8.256, 9.767, 24.158], [0.035, 6.268, 23.091], [0.035, 9.767, 23.1], [6.06, 8.023, 23.059], [0.748, 4.516, 24.865], [3.893, 4.489, 21.964], [4.017, 1.0, 22.086], [7.34, 3.756, 16.407], [8.698, 4.676, 19.972], [5.301, 6.517, 19.481], [7.296, 6.37, 20.29], [9.473, 8.021, 23.801], [9.162, 8.085, 20.197], [3.115, 4.523, 23.977], [3.49, 7.559, 19.953], [5.526, 3.039, 17.269], [2.541, 9.699, 22.12], [3.017, 1.011, 20.244], [7.396, 9.407, 20.418], [1.808, 0.726, 17.025], [3.632, 0.02, 17.044], [0.747, 1.021, 24.874], [9.386, 1.438, 20.146], [1.353, 6.978, 18.045], [8.87, 8.246, 18.208], [9.924, 7.683, 15.417], [1.787, 2.768, 24.025], [0.746, 8.015, 24.872], [4.989, 9.751, 21.625], [1.375, 10.096, 20.346], [4.99, 4.533, 19.819], [8.57, 5.185, 15.889], [5.075, 2.682, 21.421], [3.681, 4.272, 16.548], [2.354, 7.675, 11.143], [3.437, 8.29, 17.326], [5.028, 3.991, 10.929], [7.293, 10.19, 16.584], [2.25, 7.598, 13.401], [6.101, 4.222, 12.71], [5.636, 8.289, 18.391], [0.629, 9.291, 14.026], [4.302, 8.316, 15.056], [8.318, 1.022, 18.411], [10.437, 5.568, 14.5], [1.64, 9.158, 15.95], [5.092, 10.192, 14.195], [7.557, 7.263, 15.795], [10.012, 10.474, 16.569], [2.809, 9.83, 11.623], [5.625, 0.909, 19.202]]}, "structure_after_r2SCAN": {"cell_angstrom": [10.5, 10.5, 30.0], "elements": "O O Si O Si Si Si O O O O Si O O O O O O O Si O Si O Si O Si Si O O Si O Si O O O O O Si O O Si O Si Si O O Si O O O O Si Si O O O Si O Si O O O O O O O O Si O Si Si O O O O O Hf O O Hf Hf Hf O O Hf O O O O O Hf O O Hf Hf Hf Hf O O O O O Hf O Hf O O O Hf O O O O O O O Hf Hf Hf Hf Hf O Hf Hf O O O O O O Hf O O Hf O O O Hf O O Hf O O O Th Pb Th Pb O O O O Pb O O Pb O Pb Pb O O O", "tags": "101011100100100101101010100100100100001110111010000001001110011101100010112121111111211222211212121111211221211222221111112121111111211112211111111111111111111111", "positions_angstrom": [[3.56, 1.338, 9.987], [4.858, 1.587, 7.595], [5.06, 6.941, 9.488], [4.294, 5.002, 6.673], [-0.001, 2.182, 11.47], [2.456, 0.548, 10.953], [3.357, 6.833, 14.053], [9.667, 4.363, 6.078], [8.791, 8.791, 8.221], [1.046, 1.294, 10.624], [9.619, 6.216, 7.741], [8.195, 3.984, 6.698], [3.041, 3.137, 14.04], [8.882, 0.385, 5.126], [7.023, 5.058, 6.342], [9.968, 3.392, 10.509], [2.601, 3.229, 5.862], [5.847, 8.821, 12.804], [7.521, 2.528, 10.404], [2.325, 1.642, 5.962], [4.241, 6.135, 10.585], [7.65, 1.052, 5.972], [2.591, 6.003, 15.239], [9.894, 7.629, 8.477], [0.794, 2.675, 12.803], [5.708, 5.776, 6.93], [1.197, 8.036, 6.201], [9.976, 6.328, 12.404], [0.794, 8.129, 7.799], [0.125, 5.529, 6.647], [5.824, 8.223, 10.125], [8.999, 10.402, 8.227], [2.305, 1.253, 7.565], [4.134, 5.667, 17.398], [0.942, 1.291, 5.22], [7.701, 0.554, 7.524], [5.988, 5.991, 8.518], [3.509, 1.893, 8.472], [7.029, 10.401, 11.135], [7.983, 7.884, 11.474], [2.046, 1.963, 13.614], [0.524, 9.231, 5.349], [6.639, 8.802, 11.428], [8.191, 0.322, 16.423], [7.287, 3.807, 18.01], [8.339, 3.732, 8.295], [5.806, 5.008, 13.419], [3.242, 3.494, 8.482], [4.696, 9.592, 7.038], [5.389, 7.23, 6.268], [7.774, 2.646, 5.919], [4.857, 0.524, 6.337], [4.173, 8.086, 6.946], [8.233, 5.292, 10.518], [3.883, 7.493, 8.44], [3.593, 0.827, 5.353], [8.473, 3.786, 9.924], [8.019, 1.7, 15.589], [8.957, 6.616, 11.204], [1.544, 5.079, 7.307], [6.196, 0.616, 5.439], [9.192, 1.355, 12.013], [2.762, 0.954, 12.523], [9.977, 7.277, 10.04], [0.556, 6.672, 5.581], [9.109, 0.492, 9.689], [1.552, 1.166, 14.908], [10.387, 0.167, 5.706], [2.803, 8.039, 6.085], [2.924, 4.26, 7.077], [8.094, 1.054, 10.831], [10.269, 0.291, 7.317], [0.414, 7.781, 20.419], [8.145, 0.633, 21.658], [5.74, 4.17, 22.692], [7.298, 2.429, 20.112], [1.465, 5.916, 23.668], [4.694, 5.969, 21.242], [0.399, 1.008, 18.33], [1.307, 6.135, 19.672], [6.305, 9.62, 18.276], [-0.173, 8.177, 16.888], [1.378, 9.198, 18.068], [9.548, 9.614, 19.601], [9.15, 0.667, 23.446], [8.123, 4.265, 21.665], [2.299, 2.465, 21.781], [5.739, 0.669, 22.699], [7.936, 2.417, 23.793], [2.795, 7.668, 23.63], [6.628, 5.922, 22.073], [0.31, 0.942, 20.812], [9.894, 3.012, 19.543], [1.466, 9.413, 23.672], [3.703, 7.696, 21.843], [6.629, 2.418, 22.074], [1.461, 2.298, 19.549], [7.934, 5.912, 23.789], [8.139, 7.584, 21.744], [5.686, 4.393, 14.974], [9.73, 5.778, 19.565], [2.382, 2.412, 17.545], [9.152, 4.168, 23.433], [7.09, 5.942, 13.331], [5.655, 2.51, 18.85], [2.791, 0.665, 23.619], [-0.286, 2.41, 22.73], [4.328, 5.79, 13.267], [6.629, 9.419, 22.077], [2.105, 4.252, 19.898], [2.238, 5.971, 21.789], [7.934, 9.413, 23.799], [-0.287, 5.915, 22.733], [-0.287, 9.413, 22.741], [5.738, 7.669, 22.7], [0.426, 4.163, 24.506], [3.58, 4.128, 21.645], [3.703, 0.647, 21.728], [7.154, 3.421, 16.054], [8.403, 4.326, 19.632], [4.997, 6.145, 19.151], [6.988, 6.019, 19.947], [9.151, 7.668, 23.442], [8.845, 7.739, 19.817], [2.793, 4.169, 23.618], [3.184, 7.196, 19.616], [5.311, 2.674, 16.865], [2.228, 9.341, 21.775], [2.679, 0.652, 19.907], [7.078, 9.063, 20.037], [1.736, 0.434, 16.806], [3.541, -0.373, 16.776], [0.425, 0.668, 24.515], [9.069, 1.077, 19.772], [1.091, 6.663, 17.714], [8.591, 7.794, 17.83], [9.791, 7.3, 15.134], [1.464, 2.414, 23.666], [0.424, 7.662, 24.513], [4.67, 9.395, 21.27], [1.062, 9.739, 20.024], [4.761, 4.159, 19.453], [8.424, 4.819, 15.58], [4.738, 2.348, 21.104], [3.523, 3.91, 16.166], [2.104, 7.372, 10.71], [3.149, 7.878, 17.006], [3.726, 4.04, 11.476], [6.872, 9.844, 16.213], [2.292, 7.503, 13.033], [5.701, 3.808, 12.346], [5.329, 7.895, 18.064], [0.414, 8.813, 13.667], [4.226, 7.944, 14.892], [7.928, 0.671, 18.034], [10.323, 5.187, 14.31], [1.411, 8.897, 15.637], [5.02, 10.052, 14.426], [7.413, 6.931, 15.311], [9.595, 10.052, 16.225], [2.43, 9.526, 10.698], [5.292, 0.58, 18.961]]}, "run_times": ["melt and quench of 2 cells with the learned potential PET-MAD, 64 runs (162 atoms): 2,107 to 6,017 s each on 4 vCPUs (AMD EPYC, Intel Xeon).", "r²SCAN relaxation, 128 runs (162 atoms): 150 to 1,161 s each on 16 vCPUs (AMD EPYC, Intel Xeon).", "HSE06 single point, 4 runs (162 atoms): 513 to 1,019 s each on 16 vCPUs (AMD EPYC, Intel Xeon)."]}